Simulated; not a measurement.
{"formula": "InPaI6", "space_group": "C2/m", "property": "effective masses", "method": {"name": "r²SCAN+rVV10 without spin–orbit coupling or phonons, as the bare bands' conductivity masses, averaged over each edge's carriers at 300 K", "program": "The DFT code and BoltzTraP2 26.3.1"}, "notes": ["A carrier's mass is the harmonic mean over directions.", "The distance to the next band is the least at one k-point, among the states within 0.1 eV of the edge.", "A density-of-states mass gives the effective density of states at 300 K, and can lie under the conductivity mass where a band isn't parabolic.", "Values are capped at 50 mₑ. A heavier mass is only rough, and the interpolation's noise can make it far too light.", "In reality an actinide's 5f bands are much changed by spin–orbit coupling and by correlation, which are left out, so the figures for any edge that is made of them are only a rough guide.", "Coordinates of k are in the reciprocal axes of the conventional cell.", "The remaining notes are on the crystal's structure and ground state.", "Few compounds of Pa have been made, so a missing competing phase is likelier than usual.", "Where empty 5f levels set the gap, that in r²SCAN+rVV10 can be far narrower than a hybrid functional's, and we haven't tested it against measurement.", "With spin–orbit coupling a gap in r²SCAN+rVV10 is usually too narrow, so it needn't be nearer the real one than the gap without."], "caution": "Some of these results are doubtful; see the notes after them.", "values": {"electron_mass_mₑ": "over 50", "electron_masses_by_direction_mₑ": {"at 14° from a": "over 50", "at 14° from the normal to the ab plane": "over 50", "along b": "over 50"}, "electron_mass_within_layers_mₑ": "over 50", "electron_density_of_states_mass_mₑ": 30, "effective_density_of_conduction_states_at_300_K_per_cm3": 4.1e+21, "conduction_bottom_at": "zone-boundary point k = (0.5, 0.5, −0.5)", "distance_to_the_next_conduction_band_eV": 0.08, "hole_mass_mₑ": 0.82, "hole_masses_by_direction_mₑ": {"at 3° from [101]": 0.4, "at 5° from [10−1]": 0.97, "along b": 8.0}, "hole_mass_within_layers_mₑ": 0.57, "hole_density_of_states_mass_mₑ": 1.9, "effective_density_of_valence_states_at_300_K_per_cm3": 6.7e+19, "valence_top_at": "near k = (0, 0.22, 0.5)", "distance_to_the_next_valence_band_eV": 0.72}, "structure": {"cell": {"a": 7.939, "b": 12.377, "c": 7.67, "beta": 106.4}, "sites": [["In", "2a", 0, 0, 0], ["Pa", "2d", 0, 0.5, 0.5], ["I", "4i", 0.2432, 0, 0.7099], ["I", "8j", 0.2063, 0.3325, 0.7418]], "relaxed_in": "r²SCAN+rVV10", "starting_structure": "a calculated one from the Alexandria database"}, "ground_state": {"method": "r²SCAN+rVV10", "program": "dft", "energy_above_hull_meV_per_atom": 22, "magnetic_order": "none"}, "notes_on_the_results": {"notes": ["Electrons, whose edge lies at the zone-boundary point k = (0.5, 0.5, −0.5): 520 mₑ at 14° from a, 580 at 14° from the normal to the ab plane and 1100 along b, with a harmonic mean of 650. Within the layers the mass runs from 520 mₑ at 14° from a to 580 at 14° from the normal to the ab plane, with a harmonic mean of 550. Their density-of-states mass, with all bands and valleys, is 29.7 mₑ. At the edge's own wavevector, the next band lies 0.19 eV higher. Among the states within 0.1 eV of the edge, that vertical distance falls to about 0.08 eV.", "With spin–orbit coupling the conduction bottom is at Γ, so the electrons' masses may differ from these."], "on_the_method": {"known_error": "We have no test on bands as narrow as its electrons', whose masses depend strongly on the functional, and whose real carriers often hop as small polarons."}}, "run_times": {"this_property": ["r²SCAN+rVV10 single point with band energies, 5 runs (8 atoms, 64 k-points): from 7 s (bands at 52 k-points) to 27 s (bands at 320 k-points) on 16 vCPUs, summing to 85 s.", "r²SCAN+rVV10 single point with band energies (8 atoms, 64 k-points, bands at 1 k-point): 23 s on 4 vCPUs (Intel Xeon).", "BoltzTraP2, band interpolation and Boltzmann transport (8 atoms, 8 bands, 563 irreducible k-points): 7 s on 4 vCPUs (AMD EPYC).", "Together these used 25 vCPU-minutes."]}}